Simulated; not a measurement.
{"series": "Core levels of the products of the adsorption of SiMe2(NMe2)2 on the metals, nitrides and oxides that meet in selective deposition", "what_changes": "the surface", "about": "These values are gathered from the members' own records, and the series may have further members that aren't given here. A pair of members is compared in the methods that have both. The methods disagree on it if two put it in opposite orders, each by more than any stated margin, and it's otherwise too close to tell if one is within that margin. Signs are counted likewise. A percentage is null where the mean size is within the margin. Agreement between methods doesn't show that they're right.", "quantities": [{"quantity": "Si 2p3/2 binding energy from the Fermi level, in eV", "methods_and_checks": ["Plane-wave PAW DFT in VASP 6.6.1, as the difference of total energies with and without a core hole, corrected on a surface for the hole's periodic images. Each functional takes the same structure, which r²SCAN+rVV10 in our DFT code relaxed, mostly from a learned potential's proposal. Each element's binding energies are tied to one measured line, so the functionals' agreement on their size shows little, and it's their changes between members that test them. The runs have a frozen core, and on our test molecules r²SCAN's 2p shifts of Al, Si, P and S were on average 6 to 7% larger than all-electron PySCF's, by up to 0.6 eV, and some metals' were off by as large a share or more. A small shift whose initial- and final-state parts nearly cancel can be off by a larger one. A member with unlike atoms of an element gives the sort that its note names. Unless the quantity names an element, that atom can be of another element from one member to the next, as the one that binds comes first. Outside metals each face has its own zero, its vacuum level, so a change of binding energy between faces includes that of their potentials, and spectra wouldn't show it as it stands. Members can differ in their site and coverage, and their own records have the known errors."], "members": [{"member": "bare Mo(110)", "note": "2p3/2 of Si in C5H15N2Si, bonded to 2 N and C, and to 2 Mo of the surface; its sort is unchecked against measurements", "r²SCAN": 100.31, "RPBE": 100.32, "PBEsol": 100.32}, {"member": "bare W(110)", "note": "2p3/2 of Si in C5H15N2Si, bonded to 2 N and C, and to 2 W of the surface; its sort is unchecked against measurements", "r²SCAN": 100.2, "RPBE": 100.23, "PBEsol": 100.24}, {"member": "TiN(111), with a full layer of O in the places of the next N, and H on one O in three", "note": "2p3/2 of Si in C6H19N2Si (which has no bond to the surface), bonded to 2 N and 2 C; its own record has a doubt; its sort is unchecked against measurements. With a hole in every cell the work function is under 2 eV, so the species probably draws too many electrons.", "r²SCAN": 103.38, "RPBE": 103.11, "PBEsol": 103.14}], "agreement": {"margin": 0.1, "all methods": {"on_each_member's_sign": {"agree": 3, "disagree": 0}, "on_each_pair's_order": {"agree": 2, "disagree": 0, "too_close_to_tell": 1}}, "RPBE against r²SCAN": {"on_each_member's_sign": {"agree": 3, "disagree": 0}, "on_each_pair's_order": {"agree": 2, "disagree": 0, "too_close_to_tell": 1}, "mean_difference": -0.0767, "mean_absolute_difference_as_percent_of_the_mean_size": 0.1, "mean_absolute_difference_in_changes_between_members_as_percent_of_their_mean_size": 9.4}, "PBEsol against r²SCAN": {"on_each_member's_sign": {"agree": 3, "disagree": 0}, "on_each_pair's_order": {"agree": 2, "disagree": 0, "too_close_to_tell": 1}, "mean_difference": -0.0633, "mean_absolute_difference_as_percent_of_the_mean_size": 0.1, "mean_absolute_difference_in_changes_between_members_as_percent_of_their_mean_size": 8.8}}}, {"quantity": "shift from free SiMe2(NMe2)2's Si bonded to 2 N and 2 C, in eV", "methods_and_checks": ["Plane-wave PAW DFT in VASP 6.6.1, as the difference of total energies with and without a core hole, corrected on a surface for the hole's periodic images. Each functional takes the same structure, which r²SCAN+rVV10 in our DFT code relaxed, mostly from a learned potential's proposal. Each element's binding energies are tied to one measured line, so the functionals' agreement on their size shows little, and it's their changes between members that test them. The runs have a frozen core, and on our test molecules r²SCAN's 2p shifts of Al, Si, P and S were on average 6 to 7% larger than all-electron PySCF's, by up to 0.6 eV, and some metals' were off by as large a share or more. A small shift whose initial- and final-state parts nearly cancel can be off by a larger one. A member with unlike atoms of an element gives the sort that its note names. Unless the quantity names an element, that atom can be of another element from one member to the next, as the one that binds comes first. Outside metals each face has its own zero, its vacuum level, so a change of binding energy between faces includes that of their potentials, and spectra wouldn't show it as it stands. Members can differ in their site and coverage, and their own records have the known errors."], "members": [{"member": "bare Mo(110)", "note": "2p3/2 of Si in C5H15N2Si, bonded to 2 N and C, and to 2 Mo of the surface; counted from free SiMe2(NMe2)2's Si bonded to 2 N and 2 C; its sort is unchecked against measurements", "r²SCAN": -1.0, "RPBE": -1.09, "PBEsol": -0.84}, {"member": "bare W(110)", "note": "2p3/2 of Si in C5H15N2Si, bonded to 2 N and C, and to 2 W of the surface; counted from free SiMe2(NMe2)2's Si bonded to 2 N and 2 C; its sort is unchecked against measurements", "r²SCAN": -0.82, "RPBE": -0.94, "PBEsol": -0.75}, {"member": "TiN(111), with a full layer of O in the places of the next N, and H on one O in three", "note": "2p3/2 of Si in C6H19N2Si (which has no bond to the surface), bonded to 2 N and 2 C; counted from free SiMe2(NMe2)2's Si bonded to 2 N and 2 C; its own record has a doubt; its sort is unchecked against measurements. With a hole in every cell the work function is under 2 eV, so the species probably draws too many electrons.", "r²SCAN": 0.92, "RPBE": 0.61, "PBEsol": 0.79}], "agreement": {"margin": 0.1, "all methods": {"on_each_member's_sign": {"agree": 3, "disagree": 0}, "on_each_pair's_order": {"agree": 2, "disagree": 0, "too_close_to_tell": 1}}, "RPBE against r²SCAN": {"on_each_member's_sign": {"agree": 3, "disagree": 0}, "on_each_pair's_order": {"agree": 3, "disagree": 0}, "mean_difference": -0.173, "mean_absolute_difference_as_percent_of_the_mean_size": 19.0, "mean_absolute_difference_in_changes_between_members_as_percent_of_their_mean_size": 11.5}, "PBEsol against r²SCAN": {"on_each_member's_sign": {"agree": 3, "disagree": 0}, "on_each_pair's_order": {"agree": 2, "disagree": 0, "too_close_to_tell": 1}, "mean_difference": 0.0333, "mean_absolute_difference_as_percent_of_the_mean_size": 13.1, "mean_absolute_difference_in_changes_between_members_as_percent_of_their_mean_size": 15.1}}}, {"quantity": "N 1s binding energy from the Fermi level, in eV", "methods_and_checks": ["Plane-wave PAW DFT in VASP 6.6.1, as the difference of total energies with and without a core hole, corrected on a surface for the hole's periodic images. Each functional takes the same structure, which r²SCAN+rVV10 in our DFT code relaxed, mostly from a learned potential's proposal. Each element's binding energies are tied to one measured line, so the functionals' agreement on their size shows little, and it's their changes between members that test them. The runs have a frozen core, and on our test molecules r²SCAN's 2p shifts of Al, Si, P and S were on average 6 to 7% larger than all-electron PySCF's, by up to 0.6 eV, and some metals' were off by as large a share or more. A small shift whose initial- and final-state parts nearly cancel can be off by a larger one. A member with unlike atoms of an element gives the sort that its note names. Unless the quantity names an element, that atom can be of another element from one member to the next, as the one that binds comes first. Outside metals each face has its own zero, its vacuum level, so a change of binding energy between faces includes that of their potentials, and spectra wouldn't show it as it stands. Members can differ in their site and coverage, and their own records have the known errors."], "members": [{"member": "bare Mo(110)", "note": "1s of N in C5H15N2Si, bonded to 2 C and Si, and to Mo of the surface; its sort is unchecked against measurements", "r²SCAN": 399.11, "RPBE": 399.1, "PBEsol": 399.22}, {"member": "bare W(110)", "note": "1s of N in C5H15N2Si, bonded to 2 C and Si, and to W of the surface; its sort is unchecked against measurements", "r²SCAN": 398.97, "RPBE": 399.01, "PBEsol": 399.14}, {"member": "TiN(111), with a full layer of O in the places of the next N, and H on one O in three", "note": "1s of N in C6H19N2Si (which has no bond to the surface), bonded to H, 2 C and Si; its own record has a doubt; its sort is unchecked against measurements. With a hole in every cell the work function is under 2 eV, so the species probably draws too many electrons.", "r²SCAN": 402.1, "RPBE": 401.93, "PBEsol": 402.0}], "agreement": {"margin": 0.1, "all methods": {"on_each_member's_sign": {"agree": 3, "disagree": 0}, "on_each_pair's_order": {"agree": 2, "disagree": 0, "too_close_to_tell": 1}}, "RPBE against r²SCAN": {"on_each_member's_sign": {"agree": 3, "disagree": 0}, "on_each_pair's_order": {"agree": 2, "disagree": 0, "too_close_to_tell": 1}, "mean_difference": -0.0467, "mean_absolute_difference_as_percent_of_the_mean_size": 0.0, "mean_absolute_difference_in_changes_between_members_as_percent_of_their_mean_size": 6.7}, "PBEsol against r²SCAN": {"on_each_member's_sign": {"agree": 3, "disagree": 0}, "on_each_pair's_order": {"agree": 2, "disagree": 0, "too_close_to_tell": 1}, "mean_difference": 0.06, "mean_absolute_difference_as_percent_of_the_mean_size": 0.0, "mean_absolute_difference_in_changes_between_members_as_percent_of_their_mean_size": 8.6}}}, {"quantity": "shift from free SiMe2(NMe2)2's N bonded to 2 C and Si, in eV", "methods_and_checks": ["Plane-wave PAW DFT in VASP 6.6.1, as the difference of total energies with and without a core hole, corrected on a surface for the hole's periodic images. Each functional takes the same structure, which r²SCAN+rVV10 in our DFT code relaxed, mostly from a learned potential's proposal. Each element's binding energies are tied to one measured line, so the functionals' agreement on their size shows little, and it's their changes between members that test them. The runs have a frozen core, and on our test molecules r²SCAN's 2p shifts of Al, Si, P and S were on average 6 to 7% larger than all-electron PySCF's, by up to 0.6 eV, and some metals' were off by as large a share or more. A small shift whose initial- and final-state parts nearly cancel can be off by a larger one. A member with unlike atoms of an element gives the sort that its note names. Unless the quantity names an element, that atom can be of another element from one member to the next, as the one that binds comes first. Outside metals each face has its own zero, its vacuum level, so a change of binding energy between faces includes that of their potentials, and spectra wouldn't show it as it stands. Members can differ in their site and coverage, and their own records have the known errors."], "members": [{"member": "bare Mo(110)", "note": "1s of N in C5H15N2Si, bonded to 2 C and Si, and to Mo of the surface; counted from free SiMe2(NMe2)2's N bonded to 2 C and Si; its sort is unchecked against measurements", "r²SCAN": 0.08, "RPBE": -0.05, "PBEsol": 0.15}, {"member": "bare W(110)", "note": "1s of N in C5H15N2Si, bonded to 2 C and Si, and to W of the surface; counted from free SiMe2(NMe2)2's N bonded to 2 C and Si; its sort is unchecked against measurements", "r²SCAN": 0.23, "RPBE": 0.09, "PBEsol": 0.24}, {"member": "TiN(111), with a full layer of O in the places of the next N, and H on one O in three", "note": "1s of N in C6H19N2Si (which has no bond to the surface), bonded to H, 2 C and Si; counted from free SiMe2(NMe2)2's N bonded to 2 C and Si; its own record has a doubt; its sort is unchecked against measurements. With a hole in every cell the work function is under 2 eV, so the species probably draws too many electrons.", "r²SCAN": 1.93, "RPBE": 1.67, "PBEsol": 1.75}], "agreement": {"margin": 0.1, "all methods": {"on_each_member's_sign": {"agree": 1, "disagree": 0, "too_close_to_tell": 2}, "on_each_pair's_order": {"agree": 2, "disagree": 0, "too_close_to_tell": 1}}, "RPBE against r²SCAN": {"on_each_member's_sign": {"agree": 1, "disagree": 0, "too_close_to_tell": 2}, "on_each_pair's_order": {"agree": 3, "disagree": 0}, "mean_difference": -0.177, "mean_absolute_difference_as_percent_of_the_mean_size": 23.7, "mean_absolute_difference_in_changes_between_members_as_percent_of_their_mean_size": 7.0}, "PBEsol against r²SCAN": {"on_each_member's_sign": {"agree": 2, "disagree": 0, "too_close_to_tell": 1}, "on_each_pair's_order": {"agree": 2, "disagree": 0, "too_close_to_tell": 1}, "mean_difference": -0.0333, "mean_absolute_difference_as_percent_of_the_mean_size": 11.6, "mean_absolute_difference_in_changes_between_members_as_percent_of_their_mean_size": 13.5}}}, {"quantity": "C 1s binding energy from the Fermi level, in eV", "methods_and_checks": ["Plane-wave PAW DFT in VASP 6.6.1, as the difference of total energies with and without a core hole, corrected on a surface for the hole's periodic images. Each functional takes the same structure, which r²SCAN+rVV10 in our DFT code relaxed, mostly from a learned potential's proposal. Each element's binding energies are tied to one measured line, so the functionals' agreement on their size shows little, and it's their changes between members that test them. The runs have a frozen core, and on our test molecules r²SCAN's 2p shifts of Al, Si, P and S were on average 6 to 7% larger than all-electron PySCF's, by up to 0.6 eV, and some metals' were off by as large a share or more. A small shift whose initial- and final-state parts nearly cancel can be off by a larger one. A member with unlike atoms of an element gives the sort that its note names. Unless the quantity names an element, that atom can be of another element from one member to the next, as the one that binds comes first. Outside metals each face has its own zero, its vacuum level, so a change of binding energy between faces includes that of their potentials, and spectra wouldn't show it as it stands. Members can differ in their site and coverage, and their own records have the known errors."], "members": [{"member": "bare Mo(110)", "note": "1s of C in CH3, bonded to 3 H, and to 3 Mo of the surface; its sort is unchecked against measurements", "r²SCAN": 284.28, "RPBE": 284.32, "PBEsol": 284.39}, {"member": "bare W(110)", "note": "1s of C in CH3, bonded to 3 H, and to 3 W of the surface; its sort is unchecked against measurements", "r²SCAN": 284.5, "RPBE": 284.56, "PBEsol": 284.59}, {"member": "TiN(111), with a full layer of O in the places of the next N, and H on one O in three", "note": "1s of C in C6H19N2Si (which has no bond to the surface), bonded to 3 H and N; the mean of 1 at 287.20 and 3 at 287.59 in r²SCAN; its own record has a doubt; its sort is unchecked against measurements. With a hole in every cell the work function is under 2 eV, so the species probably draws too many electrons.", "r²SCAN": 287.5, "RPBE": 287.3, "PBEsol": 287.29}]}, {"quantity": "shift from free SiMe2(NMe2)2's C bonded to 3 H and Si, in eV", "methods_and_checks": ["Plane-wave PAW DFT in VASP 6.6.1, as the difference of total energies with and without a core hole, corrected on a surface for the hole's periodic images. Each functional takes the same structure, which r²SCAN+rVV10 in our DFT code relaxed, mostly from a learned potential's proposal. Each element's binding energies are tied to one measured line, so the functionals' agreement on their size shows little, and it's their changes between members that test them. The runs have a frozen core, and on our test molecules r²SCAN's 2p shifts of Al, Si, P and S were on average 6 to 7% larger than all-electron PySCF's, by up to 0.6 eV, and some metals' were off by as large a share or more. A small shift whose initial- and final-state parts nearly cancel can be off by a larger one. A member with unlike atoms of an element gives the sort that its note names. Unless the quantity names an element, that atom can be of another element from one member to the next, as the one that binds comes first. Outside metals each face has its own zero, its vacuum level, so a change of binding energy between faces includes that of their potentials, and spectra wouldn't show it as it stands. Members can differ in their site and coverage, and their own records have the known errors."], "members": [{"member": "bare Mo(110)", "note": "1s of C in CH3, bonded to 3 H, and to 3 Mo of the surface; counted from free SiMe2(NMe2)2's C bonded to 3 H and Si; its sort is unchecked against measurements", "r²SCAN": -0.66, "RPBE": -0.78, "PBEsol": -0.5}, {"member": "bare W(110)", "note": "1s of C in CH3, bonded to 3 H, and to 3 W of the surface; counted from free SiMe2(NMe2)2's C bonded to 3 H and Si; its sort is unchecked against measurements", "r²SCAN": -0.16, "RPBE": -0.31, "PBEsol": -0.12}, {"member": "TiN(111), with a full layer of O in the places of the next N, and H on one O in three", "note": "1s of C in C6H19N2Si (which has no bond to the surface), bonded to 3 H and Si; the mean of 1 at -0.18 and 1 at 0.29 in r²SCAN; counted from free SiMe2(NMe2)2's C bonded to 3 H and Si; its own record has a doubt; its sort is unchecked against measurements. With a hole in every cell the work function is under 2 eV, so the species probably draws too many electrons.", "r²SCAN": 0.05, "RPBE": -0.25, "PBEsol": -0.04}], "agreement": {"margin": 0.1, "all methods": {"on_each_member's_sign": {"agree": 2, "disagree": 0, "too_close_to_tell": 1}, "on_each_pair's_order": {"agree": 2, "disagree": 0, "too_close_to_tell": 1}}, "RPBE against r²SCAN": {"on_each_member's_sign": {"agree": 2, "disagree": 0, "too_close_to_tell": 1}, "on_each_pair's_order": {"agree": 2, "disagree": 0, "too_close_to_tell": 1}, "mean_difference": -0.19, "mean_absolute_difference_as_percent_of_the_mean_size": 65.5, "mean_absolute_difference_in_changes_between_members_as_percent_of_their_mean_size": 25.4}, "PBEsol against r²SCAN": {"on_each_member's_sign": {"agree": 2, "disagree": 0, "too_close_to_tell": 1}, "on_each_pair's_order": {"agree": 2, "disagree": 0, "too_close_to_tell": 1}, "mean_difference": 0.0367, "mean_absolute_difference_as_percent_of_the_mean_size": 33.3, "mean_absolute_difference_in_changes_between_members_as_percent_of_their_mean_size": 35.2}}}, {"quantity": "shift from free SiMe2(NMe2)2's C bonded to 3 H and N, in eV", "methods_and_checks": ["Plane-wave PAW DFT in VASP 6.6.1, as the difference of total energies with and without a core hole, corrected on a surface for the hole's periodic images. Each functional takes the same structure, which r²SCAN+rVV10 in our DFT code relaxed, mostly from a learned potential's proposal. Each element's binding energies are tied to one measured line, so the functionals' agreement on their size shows little, and it's their changes between members that test them. The runs have a frozen core, and on our test molecules r²SCAN's 2p shifts of Al, Si, P and S were on average 6 to 7% larger than all-electron PySCF's, by up to 0.6 eV, and some metals' were off by as large a share or more. A small shift whose initial- and final-state parts nearly cancel can be off by a larger one. A member with unlike atoms of an element gives the sort that its note names. Unless the quantity names an element, that atom can be of another element from one member to the next, as the one that binds comes first. Outside metals each face has its own zero, its vacuum level, so a change of binding energy between faces includes that of their potentials, and spectra wouldn't show it as it stands. Members can differ in their site and coverage, and their own records have the known errors."], "members": [{"member": "bare Mo(110)", "note": "1s of C in C5H15N2Si, bonded to 3 H and N; the mean of 2 at -0.91 and 2 at -0.64 in r²SCAN; counted from free SiMe2(NMe2)2's C bonded to 3 H and N; its sort is unchecked against measurements", "r²SCAN": -0.77, "RPBE": -0.94, "PBEsol": -0.75}, {"member": "bare W(110)", "note": "1s of C in C5H15N2Si, bonded to 3 H and N; counted from free SiMe2(NMe2)2's C bonded to 3 H and N; its own record has a doubt; its sort is unchecked against measurements. With a hole in every cell the work function is under 2 eV, so the species probably draws too many electrons.", "r²SCAN": -0.04, "RPBE": -0.17, "PBEsol": -0.05}, {"member": "TiN(111), with a full layer of O in the places of the next N, and H on one O in three", "note": "1s of C in C6H19N2Si (which has no bond to the surface), bonded to 3 H and N; the mean of 1 at -0.36 and 3 at 0.04 in r²SCAN; counted from free SiMe2(NMe2)2's C bonded to 3 H and N; its own record has a doubt; its sort is unchecked against measurements. With a hole in every cell the work function is under 2 eV, so the species probably draws too many electrons.", "r²SCAN": -0.06, "RPBE": -0.31, "PBEsol": -0.17}], "agreement": {"margin": 0.1, "all methods": {"on_each_member's_sign": {"agree": 1, "disagree": 0, "too_close_to_tell": 2}, "on_each_pair's_order": {"agree": 2, "disagree": 0, "too_close_to_tell": 1}}, "RPBE against r²SCAN": {"on_each_member's_sign": {"agree": 1, "disagree": 0, "too_close_to_tell": 2}, "on_each_pair's_order": {"agree": 2, "disagree": 0, "too_close_to_tell": 1}, "mean_difference": -0.183, "mean_absolute_difference_as_percent_of_the_mean_size": 63.2, "mean_absolute_difference_in_changes_between_members_as_percent_of_their_mean_size": 16.4}, "PBEsol against r²SCAN": {"on_each_member's_sign": {"agree": 1, "disagree": 0, "too_close_to_tell": 2}, "on_each_pair's_order": {"agree": 2, "disagree": 0, "too_close_to_tell": 1}, "mean_difference": -0.0333, "mean_absolute_difference_as_percent_of_the_mean_size": 16.1, "mean_absolute_difference_in_changes_between_members_as_percent_of_their_mean_size": 17.8}}}, {"quantity": "shift from the substrate's own line, of a surface atom that the species has changed, in eV", "methods_and_checks": ["Plane-wave PAW DFT in VASP 6.6.1, as the difference of total energies with and without a core hole, corrected on a surface for the hole's periodic images. Each functional takes the same structure, which r²SCAN+rVV10 in our DFT code relaxed, mostly from a learned potential's proposal. Each element's binding energies are tied to one measured line, so the functionals' agreement on their size shows little, and it's their changes between members that test them. The runs have a frozen core, and on our test molecules r²SCAN's 2p shifts of Al, Si, P and S were on average 6 to 7% larger than all-electron PySCF's, by up to 0.6 eV, and some metals' were off by as large a share or more. A small shift whose initial- and final-state parts nearly cancel can be off by a larger one. A member with unlike atoms of an element gives the sort that its note names. Unless the quantity names an element, that atom can be of another element from one member to the next, as the one that binds comes first. Outside metals each face has its own zero, its vacuum level, so a change of binding energy between faces includes that of their potentials, and spectra wouldn't show it as it stands. Members can differ in their site and coverage, and their own records have the known errors."], "members": [{"member": "bare Mo(110)", "note": "3d5/2 of surface Mo bonded to 10 Mo, and to N and Si of the species; its sort is unchecked against measurements", "r²SCAN": -0.07, "RPBE": -0.09, "PBEsol": -0.09}, {"member": "bare W(110)", "note": "4f7/2 of surface W bonded to 10 W, and to C of the species; its sort is unchecked against measurements", "r²SCAN": -0.21, "RPBE": -0.2, "PBEsol": -0.19}], "agreement": {"margin": 0.1, "all methods": {"on_each_member's_sign": {"agree": 1, "disagree": 0, "too_close_to_tell": 1}, "on_each_pair's_order": {"agree": 0, "disagree": 0, "too_close_to_tell": 1}}, "RPBE against r²SCAN": {"on_each_member's_sign": {"agree": 1, "disagree": 0, "too_close_to_tell": 1}, "on_each_pair's_order": {"agree": 1, "disagree": 0}, "mean_difference": -0.005, "mean_absolute_difference_as_percent_of_the_mean_size": 10.7, "mean_absolute_difference_in_changes_between_members_as_percent_of_their_mean_size": 21.4}, "PBEsol against r²SCAN": {"on_each_member's_sign": {"agree": 1, "disagree": 0, "too_close_to_tell": 1}, "on_each_pair's_order": {"agree": 0, "disagree": 0, "too_close_to_tell": 1}, "mean_difference": 0.0, "mean_absolute_difference_as_percent_of_the_mean_size": 14.3, "mean_absolute_difference_in_changes_between_members_as_percent_of_their_mean_size": 28.6}}}]}